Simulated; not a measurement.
{"fragment": "SiH2OH", "formula": "SiH3O", "face": "Mo(111)", "about": "Part of a network of reactions for the thermal atomic layer deposition of Mo on itself. The slab was cut from the crystal at rev-vdW-DF2's lattice (a = 3.149 Å), and is 9.7 Å thick, with its lowest 50% of atoms held. In rev-vdW-DF2 its surface energy is 8% above that of the lowest face that was tried, (110). In rev-vdW-DF2's tests of this slab with Cl, CO and an adatom, a finer k-mesh than the energies' moved an energy of adsorption by up to 0.03 eV (1.5%), a wider cell (where the site was the same) by 0.010 eV (0.6%), and more held layers by 0.06 eV (3.7%), where the percentages are of those energies' mean size.", "method": "Plane-wave PAW DFT. rev-vdW-DF2 made the structures and vibrations, from starts that learned potentials proposed, and r²SCAN+rVV10, optB88-vdW and RPBE are single points on those structures. optB88-vdW is close kin to rev-vdW-DF2, so their agreement shows little, and RPBE has no dispersion, so it binds large fragments too weakly. A star marks what is adsorbed. Each fragment is alone in its cell on a clean face, where a film that grows is crowded and rough. Energies are electronic, with no zero-point energy unless they say so. The slab is Mo84, with its lowest 42 atoms held, in a cell of 1.20 nm² by 25 Å, with a dipole correction. Its k-mesh is 2×2 shifted for structures and 3×3 shifted for energies, which are extrapolated from a Gaussian smearing of 0.2 eV. Each energy had a search for lower electronic states. rev-vdW-DF2's also tested for a magnet, and the other methods have spin only where it found one. Free molecules and solids were relaxed in rev-vdW-DF2 too, in cells and meshes of their own, and each method has one cutoff for them and the slab. Atoms count as bonded within 1.22 times the sum of their covalent radii plus 0.1 Å, and hollows of different stacking aren't told apart. Wavenumbers are with the slab held still, so by the reduced mass the stretch of a bond to one of its atoms is too low, by up to about half where that atom is much the lighter.", "search": "The learned potential PET-MAD relaxed 40 starts, which were made by docking it at random sites. It then tried 16 changes to the lowest. Another learned potential relaxed 96 more starts. DFT relaxed 2 of the proposed structures.", "known_errors": ["Against 9 binding energies of H, O and small molecules on Ru, Rh and Ir, derived from measurements, the mean absolute error was 0.33 eV (29% of the mean size) in rev-vdW-DF2, 0.49 (43%) in r²SCAN+rVV10, 0.33 (29%) in optB88-vdW and 0.29 (25%) in RPBE. In rev-vdW-DF2, all of them were too strong. RPBE's error is mostly that of NH₃ and two alkanes, which it binds too weakly or not at all. In rev-vdW-DF2, 7 differences between them of over 0.2 eV (0.61 on average) were 25% off, and 100% had the right sign. So rev-vdW-DF2 missed our pass mark (0.2 eV and 25%, with differences under 50% off and 85% right in sign). Trends between faces are barely tested. No measured case had a halogen, a precursor or a large ligand, or was on Mo or a compound.", "A random 75 early fragments were searched again, about three times as hard and from another seed. In rev-vdW-DF2 that found a state over 0.1 eV lower (3% of a mean formation energy) in 6 of them, by at most 0.8 eV. The larger ones among them had had about 50 to 65 starts on PET-MAD, where later ones have 112."], "first_starts_that_became_something_else_on_PET-MAD": {"SiHOH* + H*": 14, "SiOH* + 2 H*": 4}, "formation_energy_eV": {"reaction": "H2O(g) + SiH4(g) → SiH2OH* + 1.5 H2(g)", "rev-vdW-DF2": -3.42, "r²SCAN+rVV10": -3.84, "optB88-vdW": -3.25, "RPBE": -2.58, "range": "1.26 eV, 39% of their mean size (0.59 eV without RPBE)", "signs": "agree"}, "in_rev-vdW-DF2": {"bonded": "O to 1 Mo; Si to 7 Mo; H to 1 Mo (×2)", "bonds_to_the_slab_Å": {"O1–Mo(s)": [2.27], "Si3–Mo(s)": [2.47, 2.62, 2.64, 2.85, 2.96, 3.09, 3.11], "H4–Mo(s)": [1.93], "H5–Mo(s)": [1.93]}, "own_bonds_Å": {"O1–H2": 0.98, "O1–Si3": 1.77, "Si3–H4": 1.64, "Si3–H5": 1.65}, "bader_charge_e": -0.72, "bader_charges_e": {"O1": -1.36, "H2": 0.56, "Si3": 1.3, "H4": -0.61, "H5": -0.62}, "work_function_eV": {"clean": 4.27, "with_it": 4.16}, "d_band_centre_of_the_bonded_atoms_when_clean_eV": -0.17, "largest_move_of_a_slab_atom_Å": 0.13, "wavenumbers_cm-1": "144 178 242 259 307 482 515 554 615 848 1153 1287 1344 1393 3590", "poses_and_their_eV_above_it_on_the_structures_mesh": [["O to 1 Mo; Si to 7 Mo; H to 1 Mo (×2)", 0.0], ["O to 1 Mo; Si to 3 Mo; H to 1 Mo", 0.79]], "structure_Å": "O1 0.00 0.00 1.94; H2 0.56 -0.60 2.48; Si3 0.93 1.09 0.90; H4 0.47 2.45 1.69; H5 2.36 0.84 1.69; Mo(s) -0.85 -0.97 0.07; Mo(s) 0.86 0.99 -1.57; Mo(s) -1.69 1.48 -0.71; Mo(s) 1.70 -1.46 -0.71; Mo(s) 2.57 2.96 -0.70; Mo(s) 0.01 3.41 0.08; Mo(s) 3.37 0.52 0.09"}, "run_times": ["a search for a fragment's poses with the learned potential PET-MAD (89 atoms): 151 s on 16 vCPUs (AMD EPYC).", "relaxations with a learned potential, and not DFT (89 atoms): 17 s on one shared H100.", "rev-vdW-DF2 relaxation of a slab, 3 runs (84 to 89 atoms): 71 to 116 s each on 16 vCPUs (AMD EPYC, Intel Xeon).", "rev-vdW-DF2 single point on a slab, with a search for lower electronic states, 3 runs (84 to 89 atoms): 55 to 1,680 s each on 16 vCPUs (AMD EPYC, Intel Xeon).", "r²SCAN+rVV10 single point on a slab, with a search for lower electronic states, 2 runs (84 to 89 atoms): 183 to 246 s each on 16 vCPUs (AMD EPYC).", "optB88-vdW single point on a slab, with a search for lower electronic states, 2 runs (84 to 89 atoms): 81 to 98 s each on 16 vCPUs (AMD EPYC, Intel Xeon).", "RPBE single point on a slab, with a search for lower electronic states, 2 runs (84 to 89 atoms): 81 to 168 s each on 16 vCPUs (AMD EPYC, Intel Xeon).", "rev-vdW-DF2 force constants of an adsorbate by finite differences in the DFT code (89 atoms): 675 s on 16 vCPUs (AMD EPYC)."]}